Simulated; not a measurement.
{"formula": "NaInHfF6", "space_group": "P-31c", "property": "relaxed structure and formation energy", "method": {"name": "r²SCAN", "program": "dft", "known_error": "On oxides and halides in our tests, it missed measured formation enthalpies by 0.07 eV per atom and volumes by 1% on average. Its competing phases and elements may have used any of our builds. Put on one zero, their energies agreed within 0.13 meV per atom in nine of ten, but about one magnetic run in fifty ended in another state."}, "notes": ["A learned potential took the relaxation's first steps, and DFT finished it. No distortion of lower symmetry was looked for, except any that an order of spins or orbitals brings, so the crystal may be unstable against one.", "The values with spin–orbit coupling rest on a further run, with no atom moved. All the others leave it out.", "The hull is built from a list of measured and predicted phases of these elements, in the same method. Most of those were relaxed by a learned potential and then loosely by DFT, which in a few left the potential's cell as it was.", "In our tests the cohesive energies of 22 transition metals missed by 0.4 eV per atom on average, and a compound carries its elements' errors in proportion.", "The formation energy is relative to bcc Na, tetragonal In, hcp Hf and F₂ molecules.", "Our list of phases has no other structure of this formula, so none was compared.", "The gap of a halide in r²SCAN is typically 25 to 35% too narrow, by our tests."], "structure": {"cell": {"a": 5.851, "c": 11.158}, "sites": [["Na", "2c", "1/3", "2/3", 0.25], ["In", "2b", 0, 0, 0], ["Hf", "2d", "2/3", "1/3", 0.25], ["F", "12i", 0.0368, 0.3963, 0.6495]], "relaxed_in": "r²SCAN", "before_relaxation": {"source": "a calculated one from the Alexandria database", "space_group": "P-31c", "cell": {"a": 5.969, "c": 11.049}, "sites": [["Na", "2c", "1/3", "2/3", 0.25], ["In", "2b", 0, 0, 0], ["Hf", "2d", "2/3", "1/3", 0.25], ["F", "12i", 0.0418, 0.399, 0.6484]]}}, "values": {"formation_energy_eV_per_atom": -3.322, "energy_above_hull_meV_per_atom": 68, "cohesive_energy_eV_per_atom": 5.0, "band_gap_eV": 4.59, "gap_is_direct": true, "least_direct_gap_eV": 4.59, "density_g_per_cm3": 4.32, "volume_Å3_per_atom": 18.38, "magnetic_order": "none", "formation_energy_with_spin_orbit_eV_per_atom": -3.318, "band_gap_with_spin_orbit_eV": 4.57, "least_direct_gap_with_spin_orbit_eV": 4.57, "dimensions_of_bonding": 3, "is_polar": false, "nearest_neighbours_Å": {"Hf–F": 2.01, "Na–F": 2.3, "In–F": 2.78}, "neighbours": {"Na": "6 F at 2.30 Å [NaF₆ octahedron, angles 71 to 98°]", "In": "6 F at 2.78 Å [InF₆ octahedron]", "Hf": "6 F at 2.01 Å [HfF₆ octahedron, angles 83 to 94°]", "F": "1 Hf at 2.01 Å, 1 Na at 2.30 Å and 1 In at 2.78 Å"}, "shortest_distances_of_other_pairs_Å": {"Na–Hf": 3.38}, "lowest_mixture_of_other_formulas": [{"formula": "Na7Hf6F31", "space_group": "R3", "share_of_atoms": 0.698, "formation_energy_eV_per_atom": -3.794, "structure_is_by_analogy": true}, {"formula": "InF2", "space_group": "C2/c", "share_of_atoms": 0.143, "formation_energy_eV_per_atom": -2.498, "structure_is_from": "Alexandria"}, {"formula": "InHf3F15", "space_group": "R-3c", "share_of_atoms": 0.101, "formation_energy_eV_per_atom": -3.815, "structure_is_by_analogy": true}, {"formula": "In", "share_of_atoms": 0.058}], "energy_above_that_mixture_meV_per_atom": 68}, "notes_on_the_results": {"notes": ["Through its 6 F, Na shares edges with 3 Hf, and corners with 6 In. Through its 6 F, In shares corners with 6 Na and 6 Hf. Through its 6 F, Hf shares edges with 3 Na, and corners with 6 In.", "No moments survive from a start with parallel spins.", "The band gap is direct, at Γ."]}, "run_times": {"relaxation_and_ground_state": ["The learned potential PET-MAD, first guess at the structure, which DFT may not use (18 atoms): 16 s on 4 vCPUs (AMD EPYC).", "r²SCAN single point, 2 runs (18 atoms, 32 k-points): 9 s and 18 s (spin-polarised) on 4 vCPUs (Intel Xeon).", "r²SCAN relaxation (18 atoms, 32 k-points, 8 steps): 26 s on 4 vCPUs (Intel Xeon).", "r²SCAN relaxation (18 atoms, 150 k-points, 2 steps): 20 s on 16 vCPUs (Intel Xeon).", "r²SCAN single point with band energies (18 atoms, 32 k-points, bands at 38 k-points): 4 s on 16 vCPUs (AMD EPYC).", "r²SCAN single point with band energies (18 atoms, 32 k-points, bands at 3 k-points): 12 s on 4 vCPUs (Intel Xeon).", "r²SCAN+SOC single point with band energies (18 atoms, 32 k-points, bands at 8 k-points): 6 s on 16 vCPUs (AMD EPYC).", "Together these used 13 vCPU-minutes."]}}